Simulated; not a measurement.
{"formula": "Nb4AuGaC2", "space_group": "P-6m2", "property": "relaxed structure and formation energy", "method": {"name": "r²SCAN", "program": "dft", "known_error": "On alloys and other crystals with few anions or none in our tests, it missed measured formation enthalpies by 0.05 eV per atom and volumes by 1.5% on average. Its competing phases and elements may have used any of our builds. Put on one zero, their energies agreed within 0.13 meV per atom in nine of ten, but about one magnetic run in fifty ended in another state."}, "notes": ["A learned potential took the relaxation's first steps, and DFT finished it. No distortion of lower symmetry was looked for, except any that an order of spins or orbitals brings, so the crystal may be unstable against one.", "The values with spin–orbit coupling rest on a further run, with no atom moved. All the others leave it out.", "The hull is built from a list of measured and predicted phases of these elements, in the same method. Most of those were relaxed by a learned potential and then loosely by DFT, which in a few left the potential's cell as it was.", "In our tests the cohesive energies of 22 transition metals missed by 0.4 eV per atom on average, and a compound carries its elements' errors in proportion.", "The states at the Fermi level are averaged over about 0.1 eV.", "A label such as Nb1 counts that element's sites, in the structure's order.", "Our list of phases has no other structure of this formula, so none was compared."], "structure": {"cell": {"a": 3.16, "c": 13.617}, "sites": [["Nb", "2g", 0, 0, 0.341], ["Nb", "2h", "1/3", "2/3", 0.1651], ["Au", "1a", 0, 0, 0], ["Ga", "1d", "1/3", "2/3", 0.5], ["C", "2i", "2/3", "1/3", 0.2515]], "relaxed_in": "r²SCAN", "before_relaxation": {"source": "a calculated one from the Open Quantum Materials Database", "space_group": "P-6m2", "cell": {"a": 3.171, "c": 13.762}, "sites": [["Nb", "2g", 0, 0, 0.3412], ["Nb", "2h", "1/3", "2/3", 0.1658], ["Au", "1a", 0, 0, 0], ["Ga", "1d", "1/3", "2/3", 0.5], ["C", "2i", "2/3", "1/3", 0.2523]]}}, "values": {"formation_energy_eV_per_atom": -0.546, "energy_above_hull_meV_per_atom": 0, "cohesive_energy_eV_per_atom": 6.45, "band_gap_eV": 0.0, "states_at_fermi_level_per_eV_per_atom": 0.36, "unenhanced_sommerfeld_coefficient_mJ_per_K2_per_mol_of_atoms": 0.84, "density_g_per_cm3": 9.34, "volume_Å3_per_atom": 14.72, "magnetic_order": "none", "formation_energy_with_spin_orbit_eV_per_atom": -0.553, "band_gap_with_spin_orbit_eV": 0.0, "states_at_fermi_level_with_spin_orbit_per_eV_per_atom": 0.36, "dimensions_of_bonding": 3, "is_polar": false, "nearest_neighbours_Å": {"Nb–C": 2.17, "Nb–Ga": 2.83, "Nb–Au": 2.9}, "neighbours": {"Nb1": "3 C at 2.19 Å, 3 Ga at 2.83 Å and 9 Nb (3 at 3.01 and 6 at 3.16 Å)", "Nb2": "3 C at 2.17 Å, 3 Au at 2.90 Å and 9 Nb (3 at 3.01 and 6 at 3.16 Å)", "Au": "6 Nb at 2.90 Å and 6 Au at 3.16 Å [anticuboctahedron]", "Ga": "6 Nb at 2.83 Å and 6 Ga at 3.16 Å [anticuboctahedron]", "C": "6 Nb (3 at 2.17 and 3 at 2.19 Å) [CNb₆ octahedron, angles 87 to 93°]"}, "lowest_mixture_of_other_formulas": [{"formula": "Nb2GaC", "space_group": "P6_3/mmc", "share_of_atoms": 0.35, "formation_energy_eV_per_atom": -0.604, "structure_is_from": "the Materials Project"}, {"formula": "Nb6C5", "space_group": "C2/m", "share_of_atoms": 0.275, "formation_energy_eV_per_atom": -0.699, "structure_is_from": "the Materials Project"}, {"formula": "NbAu2", "space_group": "P6/mmm", "share_of_atoms": 0.188, "formation_energy_eV_per_atom": -0.168, "structure_is_from": "the Materials Project"}, {"formula": "Nb3GaC", "space_group": "Cmcm", "share_of_atoms": 0.188, "formation_energy_eV_per_atom": -0.582, "structure_is_from": "OQMD"}], "energy_above_that_mixture_meV_per_atom": -1}, "notes_on_the_results": {"notes": ["Through its 3 C, each Nb shares edges with 3 Nb, and corners with 9 Nb (Nb–C–Nb 92 to 179°). That count leaves out Au and Ga.", "The formation energy is relative to bcc Nb, fcc Au, α-Ga and graphite.", "No lower state came from starting with parallel spins."]}, "run_times": {"relaxation_and_ground_state": ["The learned potential PET-MAD, first guess at the structure, which DFT may not use (8 atoms): 11 s on 4 vCPUs (AMD EPYC).", "r²SCAN single point, 5 runs (8 atoms): from 8 s (363 k-points, light settings) to 19 s (1,024 k-points) on 4 vCPUs (AMD EPYC), summing to 63 s.", "r²SCAN relaxation (8 atoms, 432 k-points, 5 steps): 21 s on 4 vCPUs (AMD EPYC).", "r²SCAN single point with band energies (8 atoms, 441 k-points, bands at 164 k-points): 24 s on 4 vCPUs (AMD EPYC).", "r²SCAN single point with density of states (8 atoms, 243 k-points, 1,944-point k-mesh for the density of states): 21 s on 4 vCPUs (AMD EPYC).", "r²SCAN+SOC single point with density of states (8 atoms, 243 k-points, 1,944-point k-mesh for the density of states): 18 s on 16 vCPUs (AMD EPYC).", "Together these used 14 vCPU-minutes."]}}